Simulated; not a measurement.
{"material": "amorphous SiO₂/largely crystalline HfO₂ with an oxide layer of Tc", "family": "dipole layers between amorphous silica and largely crystalline hafnia", "design": {"dopant": "Tc", "codopant": null, "share": 50}, "added_cations_1e14_per_cm2": {"Tc": 7.26}, "method": "Learned potentials made this structure. NEP89 quenched the two films, and PET-MAD relaxed them, and then, with every mass set to 25 u, melted the middle of the stack at 5000 K, held it at 3200 K for 4.5 ps, cooled it to 1400 K in 9 ps and then to 100 K, and relaxed it. r²SCAN at 500 eV (PAW, Γ point, dipole correction) then relaxed it for up to 12 steps, towards 0.12 eV/Å. Atoms tagged 0 stayed where the potentials put them, and those tagged 2 moved as one body. The undoped stacks' and crystalline oxides' values were calculated beforehand in the DFT code, with the same PAW files. A threshold shift is the vacuum step of a blank, which is the same stack with a layer of HfO₂, less this stack's. In trials with Tc alone, no chain of bonds joined the silica to the hafnia in 8 of 11 cells. The shift of such a cell is that of two separate faces with the oxide between them, and not of a bonded gate stack.", "check_against_measurements": "This method missed its check: for six elements, differences between mean shifts were 0.32 V off, where 0.25 was allowed and predicting no change gives 0.44. That supports a large change's direction, and not its size. The other quantities are unchecked. No measured shift was compared for Tc.", "limits": "There is no silicon channel, gate metal or fixed charge, and the layer was put at the interface by hand. The potentials have no explicit long-range electrostatics. PET-MAD's energies favour large dipoles more than r²SCAN's do, so it probably exaggerates differences between layers. The slab's free faces can set its gap. The melt's height is fixed by an assumed volume for each oxide, which the added thickness mostly repeats.", "note": "This is one small glass. Its step scatters from glass to glass by 0.6 to 1.2 V, depending on the layer, so only the mean of many is a prediction. A state's shares are as the DFT code divides it among the atoms, and another division would give other shares.", "zero_of_the_shifts": "The blank only adds HfO₂ to HfO₂, which should shift nothing, yet its vacuum step lies 0.26 ± 0.05 V from that of the stack with no layer, for an unknown cause. So the zero of these shifts is unsure by about that much, and those from the blank were mostly more negative than the measured ones.", "r2SCAN": {"vacuum_step_hafnia_less_silica_eV": -3.267, "slab_gap_eV": 0.343, "highest_filled_state_shares": {"O": 0.96, "Si": 0.04, "Hf": 0.0, "Tc": 0.0}, "lowest_empty_state_shares": {"O": 0.46, "Si": 0.0, "Hf": 0.03, "Tc": 0.5}, "threshold_shift_V": 1.406, "largest_force_left_eV_per_angstrom": 0.204, "dopants": {"Tc": {"effective_coordination_number": 4.05, "oxygen_bond_angstrom": 1.73, "share_of_its_oxygens_on_Si": 0.0, "share_of_its_oxygens_on_Hf": 0.56}}, "Si_O_Si_bridges": 48, "oxygens_on_one_Si": 0, "O_O_bonds": 0}, "structure_from_the_learned_potentials": {"cell_angstrom": [10.5, 10.5, 32.0], "elements": "O O O O Si O Si O O O O O Si O O Si Si Si O Si Si O O O Si O Si O O Si O O O Si O O O O O Si Si O O Si O O O O O Si Si O O O O O O Si Si O Si O O O Si Si O O Si O O Si O Hf Hf O O O O O O O O O O O O Hf O O Hf Hf O O O Hf Hf O O Hf O Hf Hf O Hf Hf Hf Hf O O Hf O Hf O O O O O O O O O O Hf O O O O Hf Hf Hf Hf O O O O Hf O Hf O O Hf O O O O O O O Tc O O O Tc Tc O O O O Tc O O Tc O O O Tc O O O O O Tc O O O O Tc O O", "tags": "010011110010000101000110111100010010000011101100100010111111000110101101212112222211122112221222111211121121112222121111211121222112122222212111111111111111111111111111111111111111", "positions_angstrom": [[7.958, 3.794, 7.437], [6.07, 8.441, 9.824], [5.118, 6.359, 5.137], [9.864, 5.05, 5.886], [2.886, 9.725, 9.357], [0.903, 2.886, 9.64], [3.473, 4.262, 10.679], [6.182, 10.077, 11.767], [9.252, 0.925, 7.588], [0.346, 1.408, 5.455], [4.946, 4.241, 11.341], [6.62, 9.999, 7.45], [1.799, 3.466, 8.399], [5.679, 4.941, 7.225], [5.818, 0.955, 5.278], [0.232, 7.704, 11.83], [1.825, 1.175, 6.132], [5.937, 8.475, 11.466], [1.164, 7.209, 6.343], [4.845, 2.131, 5.828], [5.746, 4.946, 5.593], [6.537, 3.655, 9.482], [6.68, 2.241, 11.629], [1.703, 10.051, 6.138], [1.683, 1.934, 10.737], [4.578, 7.717, 11.993], [8.111, 6.364, 11.56], [7.499, 4.852, 11.708], [5.318, 7.782, 7.466], [0.31, 5.913, 6.917], [3.46, 8.271, 5.792], [2.695, 3.023, 11.429], [8.858, 8.914, 8.617], [5.643, 9.071, 8.4], [2.858, 8.654, 10.538], [2.117, 8.838, 8.217], [7.311, 4.863, 5.128], [4.976, 3.59, 5.076], [1.847, 2.175, 7.42], [2.095, 8.552, 6.618], [9.405, 7.489, 9.183], [10.452, 9.243, 12.268], [7.588, 0.57, 9.723], [9.296, 1.217, 5.958], [9.559, 6.647, 12.29], [3.241, 3.894, 9.081], [4.357, 10.012, 8.717], [9.771, 6.56, 7.943], [8.291, 6.623, 9.967], [6.4, 3.652, 7.909], [5.002, 7.804, 5.866], [8.697, 2.614, 5.382], [0.166, 7.679, 10.191], [8.28, 0.032, 5.409], [10.104, 0.142, 9.99], [8.636, 0.607, 12.133], [3.043, 5.832, 10.834], [8.904, 0.026, 8.905], [7.234, 0.747, 11.324], [1.719, 7.327, 12.377], [6.719, 10.214, 5.813], [3.318, 1.574, 5.555], [5.481, 2.404, 7.338], [0.741, 1.317, 11.904], [10.11, 0.185, 11.626], [8.514, 4.124, 5.94], [2.389, 0.67, 9.931], [6.064, 8.851, 5.188], [6.458, 3.753, 11.084], [7.122, 7.543, 12.058], [1.253, 4.799, 7.65], [3.08, 7.345, 11.458], [6.256, 2.449, 25.1], [2.279, 6.391, 19.603], [7.721, 2.447, 26.493], [9.43, 8.542, 20.916], [0.96, 6.042, 21.694], [1.003, 5.949, 25.103], [1.004, 9.454, 25.1], [1.006, 2.452, 25.11], [8.979, 9.462, 24.902], [3.767, 7.703, 26.859], [0.114, 5.766, 19.017], [4.94, 2.677, 21.192], [2.354, 0.829, 23.183], [6.573, 4.195, 26.922], [3.73, 9.464, 24.903], [5.074, 7.921, 17.866], [5.963, 7.812, 19.579], [3.766, 4.201, 26.87], [5.143, 7.698, 25.393], [7.726, 5.946, 26.492], [9.783, 3.253, 20.926], [1.328, 7.702, 26.912], [8.982, 2.45, 24.911], [5.137, 0.7, 25.392], [5.864, 7.824, 21.573], [0.918, 8.026, 19.332], [8.849, 5.997, 20.591], [10.387, 0.702, 25.395], [1.533, 0.796, 18.479], [9.119, 4.27, 19.223], [3.236, 9.595, 22.894], [6.579, 7.697, 26.918], [2.911, 6.369, 22.902], [5.808, 0.633, 21.281], [7.726, 9.451, 26.489], [3.548, 2.408, 22.869], [10.207, 4.179, 23.253], [3.895, 9.528, 17.42], [2.476, 5.949, 26.489], [6.253, 9.449, 25.103], [2.474, 2.451, 26.497], [9.013, 4.201, 26.866], [2.533, 4.19, 22.842], [1.322, 0.699, 26.921], [4.599, 9.473, 21.376], [7.203, 3.866, 20.218], [4.706, 7.639, 23.279], [2.037, 9.891, 20.861], [9.013, 0.699, 26.867], [10.041, 7.72, 23.336], [7.707, 4.354, 22.758], [9.183, 6.035, 22.696], [6.57, 0.7, 26.918], [7.22, 1.961, 22.042], [3.764, 0.702, 26.866], [1.325, 4.203, 26.924], [10.391, 7.702, 25.39], [8.979, 2.497, 22.739], [8.82, 9.245, 22.765], [10.39, 4.199, 25.398], [5.756, 5.606, 21.407], [8.98, 5.952, 24.906], [9.018, 7.703, 26.859], [3.733, 5.947, 24.906], [2.475, 9.454, 26.487], [3.731, 2.454, 24.911], [5.138, 4.196, 25.397], [9.68, 0.63, 23.065], [6.254, 5.945, 25.107], [1.142, 4.082, 21.384], [5.155, 3.885, 23.293], [4.083, 0.834, 19.656], [2.85, 0.029, 14.895], [4.932, 0.792, 23.188], [7.059, 9.663, 21.889], [8.715, 10.43, 17.396], [3.559, 6.83, 21.083], [2.794, 9.246, 15.98], [2.303, 4.472, 19.878], [2.454, 3.374, 16.554], [7.93, 5.134, 17.764], [8.306, 0.852, 18.718], [2.388, 0.781, 19.912], [8.228, 2.52, 18.228], [5.908, 8.8, 14.125], [7.692, 6.79, 14.898], [0.06, 4.41, 15.632], [7.228, 8.41, 15.106], [2.102, 2.145, 21.029], [8.843, 7.864, 18.294], [9.783, 7.416, 19.576], [2.068, 8.054, 23.206], [0.346, 1.699, 15.914], [6.724, 0.416, 19.371], [0.773, 3.195, 16.557], [8.524, 9.413, 14.729], [7.604, 7.35, 22.635], [6.554, 3.819, 15.606], [1.207, 8.985, 16.478], [9.469, 0.631, 19.926], [6.234, 3.98, 21.692], [5.549, 6.242, 16.653], [0.143, 3.324, 18.258], [3.393, 7.853, 15.235], [5.435, 3.888, 18.076], [6.376, 4.744, 16.985], [6.65, 8.686, 16.787], [3.451, 6.837, 18.169]]}, "structure_after_r2SCAN": {"cell_angstrom": [10.5, 10.5, 32.0], "elements": "O O O O Si O Si O O O O O Si O O Si Si Si O Si Si O O O Si O Si O O Si O O O Si O O O O O Si Si O O Si O O O O O Si Si O O O O O O Si Si O Si O O O Si Si O O Si O O Si O Hf Hf O O O O O O O O O O O O Hf O O Hf Hf O O O Hf Hf O O Hf O Hf Hf O Hf Hf Hf Hf O O Hf O Hf O O O O O O O O O O Hf O O O O Hf Hf Hf Hf O O O O Hf O Hf O O Hf O O O O O O O Tc O O O Tc Tc O O O O Tc O O Tc O O O Tc O O O O O Tc O O O O Tc O O", "tags": "010011110010000101000110111100010010000011101100100010111111000110101101212112222211122112221222111211121121112222121111211121222112122222212111111111111111111111111111111111111111", "positions_angstrom": [[7.958, 3.794, 7.437], [6.067, 8.448, 9.834], [5.118, 6.359, 5.137], [9.864, 5.05, 5.886], [2.885, 9.731, 9.349], [0.898, 2.886, 9.64], [3.474, 4.27, 10.679], [6.217, 10.054, 11.827], [9.252, 0.925, 7.588], [0.346, 1.408, 5.455], [4.945, 4.223, 11.342], [6.62, 9.999, 7.45], [1.799, 3.466, 8.399], [5.679, 4.941, 7.225], [5.818, 0.955, 5.278], [0.223, 7.693, 11.823], [1.825, 1.175, 6.132], [5.94, 8.47, 11.468], [1.164, 7.209, 6.343], [4.845, 2.131, 5.828], [5.746, 4.946, 5.593], [6.54, 3.644, 9.484], [6.679, 2.229, 11.64], [1.703, 10.051, 6.138], [1.689, 1.938, 10.731], [4.563, 7.762, 12.028], [8.096, 6.363, 11.562], [7.494, 4.847, 11.708], [5.318, 7.782, 7.466], [0.31, 5.913, 6.917], [3.46, 8.271, 5.792], [2.677, 3.044, 11.437], [8.858, 8.914, 8.617], [5.643, 9.071, 8.4], [2.852, 8.671, 10.545], [2.117, 8.838, 8.217], [7.311, 4.863, 5.128], [4.976, 3.59, 5.076], [1.847, 2.175, 7.42], [2.095, 8.552, 6.618], [9.4, 7.488, 9.179], [10.436, 9.232, 12.266], [7.589, 0.547, 9.742], [9.296, 1.217, 5.958], [9.545, 6.644, 12.298], [3.238, 3.892, 9.088], [4.357, 10.012, 8.717], [9.771, 6.56, 7.943], [8.275, 6.651, 9.98], [6.4, 3.652, 7.909], [5.002, 7.804, 5.866], [8.697, 2.614, 5.382], [0.162, 7.666, 10.19], [8.28, 0.032, 5.409], [10.111, 0.141, 9.985], [8.656, 0.619, 12.14], [3.073, 5.851, 10.824], [8.903, 0.024, 8.903], [7.246, 0.737, 11.34], [1.714, 7.317, 12.368], [6.719, 10.214, 5.813], [3.318, 1.574, 5.555], [5.481, 2.404, 7.338], [0.761, 1.301, 11.904], [10.12, 0.179, 11.614], [8.514, 4.124, 5.94], [2.4, 0.682, 9.925], [6.064, 8.851, 5.188], [6.458, 3.74, 11.08], [7.094, 7.518, 12.104], [1.253, 4.799, 7.65], [3.081, 7.36, 11.453], [5.836, 2.421, 25.931], [1.964, 6.329, 20.345], [7.301, 2.418, 27.323], [9.046, 8.517, 21.708], [0.449, 6.002, 22.579], [0.583, 5.921, 25.934], [0.584, 9.426, 25.93], [0.586, 2.424, 25.94], [8.559, 9.434, 25.733], [3.347, 7.675, 27.69], [-0.207, 5.681, 19.899], [4.536, 2.662, 22.032], [1.978, 0.79, 24.005], [6.154, 4.167, 27.753], [3.31, 9.435, 25.734], [4.75, 7.799, 18.62], [5.602, 7.709, 20.379], [3.346, 4.173, 27.7], [4.723, 7.669, 26.224], [7.306, 5.918, 27.322], [9.364, 3.226, 21.753], [0.909, 7.674, 27.742], [8.562, 2.422, 25.741], [4.717, 0.671, 26.223], [5.477, 7.804, 22.355], [0.592, 7.964, 20.121], [8.465, 5.974, 21.371], [9.968, 0.674, 26.225], [1.136, 0.744, 19.324], [8.766, 4.217, 19.987], [2.851, 9.55, 23.706], [6.159, 7.669, 27.749], [2.516, 6.344, 23.732], [5.415, 0.612, 22.107], [7.306, 9.423, 27.319], [3.146, 2.39, 23.7], [9.797, 4.13, 24.098], [3.489, 9.43, 18.632], [2.056, 5.921, 27.319], [5.833, 9.42, 25.934], [2.054, 2.422, 27.328], [8.593, 4.173, 27.697], [2.12, 4.163, 23.669], [0.902, 0.671, 27.752], [4.217, 9.447, 22.183], [6.744, 3.876, 21.012], [4.307, 7.609, 24.093], [1.678, 9.86, 21.693], [8.593, 0.671, 27.698], [9.633, 7.702, 24.174], [7.317, 4.339, 23.567], [8.843, 6.0, 23.502], [6.15, 0.671, 27.748], [6.808, 1.981, 22.861], [3.344, 0.674, 27.696], [0.905, 4.175, 27.754], [9.971, 7.674, 26.221], [8.579, 2.466, 23.556], [8.413, 9.211, 23.594], [9.97, 4.171, 26.228], [5.346, 5.588, 22.305], [8.56, 5.924, 25.737], [8.598, 7.675, 27.69], [3.313, 5.919, 25.737], [2.055, 9.426, 27.318], [3.311, 2.426, 25.742], [4.718, 4.168, 26.228], [9.266, 0.606, 23.905], [5.834, 5.917, 25.938], [0.735, 4.065, 22.198], [4.76, 3.851, 24.123], [3.69, 0.861, 20.522], [2.776, 0.312, 16.179], [4.53, 0.76, 24.016], [6.66, 9.647, 22.734], [8.354, 10.301, 18.278], [3.128, 6.81, 21.904], [2.591, 9.388, 17.039], [1.969, 4.433, 20.769], [2.351, 3.061, 17.785], [7.724, 4.987, 18.419], [7.961, 0.736, 19.592], [1.998, 0.763, 20.752], [7.902, 2.406, 19.136], [5.868, 8.814, 14.569], [7.423, 6.807, 15.684], [0.389, 4.611, 16.608], [6.951, 8.432, 15.795], [1.66, 2.097, 21.886], [8.523, 7.742, 19.127], [9.468, 7.361, 20.431], [1.674, 8.02, 24.046], [0.149, 1.867, 16.605], [6.363, 0.34, 20.241], [0.696, 3.202, 17.472], [8.296, 9.423, 15.662], [7.251, 7.328, 23.4], [6.498, 4.002, 15.987], [0.955, 9.051, 17.262], [9.105, 0.534, 20.824], [5.848, 3.957, 22.512], [5.311, 6.11, 17.442], [-0.215, 3.292, 19.06], [3.4, 8.084, 16.29], [5.344, 3.516, 18.383], [6.221, 4.632, 17.501], [6.129, 8.69, 17.409], [3.169, 6.634, 18.937]]}, "run_times": ["melt and quench of 2 cells with the learned potential PET-MAD, 64 runs (180 atoms): 2,883 to 8,793 s each on 4 vCPUs (AMD EPYC, Intel Xeon).", "r²SCAN relaxation, 114 runs (180 atoms): 167 to 1,161 s each on 16 vCPUs (AMD EPYC, Intel Xeon).", "HSE06 single point, 4 runs (180 atoms): 916 to 1,909 s each on 16 vCPUs (AMD EPYC, Intel Xeon).", "r²SCAN relaxation (180 atoms): 895 s on 16 vCPUs (AMD EPYC)."]}